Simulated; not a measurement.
{"formula": "Sc3IrPd2", "space_group": "P4/mmm", "property": "electric field gradients and quadrupole couplings", "method": {"name": "r²SCAN", "program": "our DFT code", "known_error": "These runs use's own PAW data, which differ from the ground state's."}, "notes": ["The gradients are for atoms at rest. Vzz is the tensor's principal value of largest size. A coupling is the size of eQVzz/h, for the isotope's tabulated quadrupole moment Q (Stone, IAEA, INDC(NDS)-0833, 2021). A site's number counts its element's sites in the structure's order.", "Spin–orbit coupling is left out, which can move the gradients at and beside Ir. In our tests it moved some heavy elements' by next to nothing, and Bi's in Bi₂Se₃ by over half."], "caution": "Some of these results are doubtful; see the notes after them.", "values": {"sites": {"Sc1": {"Vzz_1e21_V_per_m2": -0.9, "asymmetry": 0.0, "isotope": "45Sc", "quadrupole_coupling_size_MHz": 4.78, "highest_NQR_line_MHz": 1.02}, "Sc2": {"Vzz_1e21_V_per_m2": -0.39, "asymmetry": 0.0, "isotope": "45Sc", "quadrupole_coupling_size_MHz": 2.07, "highest_NQR_line_MHz": 0.444}, "Ir": {"Vzz_1e21_V_per_m2": 1.1, "asymmetry": 0.0, "Vzz_axis": "along c", "isotope": "191Ir", "quadrupole_coupling_size_MHz": 21.8, "highest_NQR_line_MHz": 10.9}, "Pd": {"Vzz_1e21_V_per_m2": 0.36, "asymmetry": 0.0, "isotope": "105Pd", "quadrupole_coupling_size_MHz": 5.73, "highest_NQR_line_MHz": 1.72}}}, "structure": {"cell": {"a": 3.209, "c": 10.141}, "sites": [["Sc", "1a", 0, 0, 0], ["Sc", "2g", 0, 0, 0.3389], ["Ir", "1d", 0.5, 0.5, 0.5], ["Pd", "2h", 0.5, 0.5, 0.1678]], "relaxed_in": "r²SCAN", "starting_structure": "a guess, made by putting other elements into another crystal's structure, and relaxing or resizing it with learned potentials"}, "ground_state": {"method": "r²SCAN", "program": "our DFT code", "energy_above_hull_meV_per_atom": 13, "magnetic_order": "none"}, "notes_on_the_results": {"notes": ["At Ir, a coarser mesh of k-points changes the gradient by 21%.", "By Löwdin's projections in our DFT code, Ir's d orbitals hold 8.12 electrons, and dxy + dx²−y² − (dxz + dyz)/2 − dz² is −0.08, with z along the axis of Vzz. These counts move charge from anions to cations, so they compare only between sites with like neighbours, and to about 0.03 electron. A positive imbalance makes Vzz more positive, but uneven p orbitals, which aren't counted, often outweigh it.", "The gradient at Pd is what is left of large parts that cancel. In our repeats of gradients over 0.3 × 10²¹ V/m² that passed our other checks, our DFT code's and VASP's sizes differed by over a quarter at 3 of 36 sites of Pd.", "The gradient at Ir is less sure than the known error says.", "At Sc1, Sc2 and Pd, a coarser mesh of k-points may change the gradient by up to a quarter, or by 0.04 × 10²¹ V/m² where it is small."]}, "run_times": {"this_property": ["Our DFT code, r²SCAN single point with electric field gradients (6 atoms, 3,888 k-points): 49 s on 4 vCPUs (Intel Xeon).", "Our DFT code, r²SCAN single point with electric field gradients on a coarser k-mesh as a check (6 atoms, 1,800 k-points): 17 s on 4 vCPUs (Intel Xeon).", "Our DFT code, r²SCAN single point (6 atoms, 864 k-points): 10 s on 4 vCPUs (Intel Xeon).", "Together these used 5.1 vCPU-minutes."]}}